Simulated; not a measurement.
{"material": "HfN on 3C-SiC(110)", "family": "contacts to silicon carbide", "design": {"semiconductor": "3C-SiC", "face": "(110)", "contact": "HfN"}, "name": "HfN on 3C-SiC(110)", "semiconductor": "3C-SiC", "semiconductor_face": "(110)", "contact": "HfN", "contact_structure": "rock salt", "contact_space_group": "Fm-3m", "spin": "none, so any magnetic order is left out", "terminating_element": null, "segregated_element": null, "method": "Periodic cells of alternating semiconductor and contact, each with two interfaces and its own orientation of the contact, which takes the strain. The learned potential PET-MAD chose each cell's endings and arrangement. Our DFT code then relaxed all but the semiconductor's middle in r²SCAN (PAW, 480 eV). A barrier joins r²SCAN's Fermi level to the bulk's HSE06 band edges through the electrostatic potential in that middle, with spin–orbit coupling in the valence edge. It and the interface energy are means of the cell's two interfaces. The interface energy is against the bulk semiconductor and the strained contact, whose strain energy is the learned potential's, at the chemical potentials given, which are in the middle of any range that is left free, and against the pure element for any added atoms. That with no reservoir has each cell at the potentials that favour it least, of those that the two crystals allow. A relaxation has settled once its forces are under 0.12 eV/Å and the next step promises under 0.03 eV, or once they are under 0.35 eV/Å and two steps have gained under 0.03 eV.", "check_against_measurements": {"summary": "This method failed its comparison with measurements on such contacts. Against 8 published barriers of cleanly laid or reacted contacts on bare 6H-SiC, it was 0.39 eV off (root mean square), and 0.18 eV too high on average. Seven more, on oxygen-covered 3C-SiC, were 0.71 eV too low. Over all 15, the difference between two contacts was 0.51 eV off, which is worse than the 0.41 eV of predicting none, and had the right sign in only 12 of 23 pairs that differ by 0.2 eV or more. Most compounds, and interface energies, are unchecked. The calculated gaps are 0.11 to 0.14 eV under the measured ones in Hara's thesis (Kyoto University). So these values are this method's, and aren't known to be a real contact's.", "properties": {}}, "notes": ["with one cell, the barrier is that of the arrangement found, and another search could give a different one", "every interface is clean and at 0 K; the search lets the outer 3 to 4 Å of each crystal mix, which for a reactive metal can take up most or all of the contact, as that may be only 11 Å thick", "the search is short and can miss the lowest arrangement, and the barriers have no image lowering or band bending", "the k-mesh is shifted to leave out the zone's centre, so states at a band's very edge aren't sampled; a negative barrier means that the Fermi level lies in the band, and its size is rough", "VASP supplied the band edges' small steps from the k-mesh to the true extrema, and the spin–orbit shift"], "electron_barrier_eV": 0.93, "hole_barrier_eV": 1.29, "hse06_band_gap_eV": 2.22, "interface_energy_J_per_m2": 1.67, "interface_energy_with_no_reservoir_J_per_m2": 2.79, "values_are": "means over the cells", "cells_without_a_result": 0, "barrier_standard_error_eV": 0.27, "barrier_standard_error_is": "from the 0.27 eV by which such a contact's cells usually scatter", "chemical_potentials_against_the_elements_eV": {"Si": -0.36, "C": -0.36, "Hf": -1.88, "N": -1.88}, "cells": [{"contact_face": "(110)", "contact_strains_percent": [-3.8, -3.8], "area_angstrom2": 26.8, "formula": "C24Hf14N16Si24", "electron_barrier_eV": 0.93, "hole_barrier_eV": 1.29, "interface_energy_J_per_m2": 1.67, "k_mesh": [6, 6, 1], "largest_force_eV_per_angstrom": 0.039, "relaxation_settled": true, "thickest_mixed_layer_angstrom": 0.0, "contact_atoms": 30, "contact_atoms_over_3.6_angstrom_from_the_semiconductors": 16, "structure_from_the_learned_potential": {"lattice_angstrom": [[3.079, 4.354, 0.0], [-3.079, 4.354, 0.0], [3.077, -0.007, 31.606]], "species": ["N", "N", "Hf", "Hf", "N", "N", "Hf", "Si", "C", "C", "Si", "C", "Si", "Si", "C", "Si", "C", "Si", "C", "Si", "C", "Si", "C", "Si", "C", "Si", "C", "Si", "C", "Si", "C", "Si", "C", "Si", "C", "Si", "C", "Si", "C", "Si", "C", "Si", "C", "Si", "C", "Si", "C", "C", "Si", "Si", "C", "Si", "C", "C", "Si", "Hf", "N", "N", "Hf", "Hf", "N", "N", "N", "N", "Hf", "Hf", "N", "N", "Hf", "Hf", "N", "N", "Hf", "Hf", "N", "N", "Hf", "Hf"], "cartesian_positions_angstrom": [[-0.066, 3.886, -11.765], [0.065, 8.239, -11.765], [-0.028, 1.714, -11.598], [0.026, 6.069, -11.6], [1.539, 6.036, -10.141], [-1.539, 5.994, -10.14], [-1.534, 3.953, -10.021], [1.54, 2.392, -8.521], [-0.079, 3.271, -8.425], [0.08, 7.626, -8.428], [1.538, 6.412, -8.382], [-1.54, 5.502, -6.98], [-3.032, 4.349, -6.936], [-0.048, 4.349, -6.934], [1.539, 5.354, -6.896], [-1.539, 6.546, -5.404], [0.015, 7.622, -5.381], [-1.54, 2.167, -5.381], [-0.016, 3.266, -5.38], [-3.079, 4.354, -3.848], [-1.539, 5.442, -3.848], [0.0, 4.354, -3.848], [1.539, 5.442, -3.848], [-1.539, 6.531, -2.309], [0.0, 7.619, -2.309], [-1.539, 2.177, -2.309], [0.0, 3.265, -2.309], [-3.079, 4.354, -0.77], [-1.539, 5.442, -0.77], [0.0, 4.354, -0.77], [1.539, 5.442, -0.77], [-1.539, 6.531, 0.77], [0.0, 7.619, 0.77], [-1.539, 2.177, 0.77], [0.0, 3.265, 0.77], [-3.079, 4.354, 2.309], [-1.539, 5.442, 2.309], [0.0, 4.354, 2.309], [1.539, 5.442, 2.309], [-1.539, 6.531, 3.848], [0.0, 7.619, 3.848], [-1.539, 2.177, 3.848], [0.0, 3.265, 3.848], [-3.079, 4.368, 5.405], [-1.524, 5.443, 5.38], [0.001, 4.343, 5.382], [1.525, 5.444, 5.381], [0.0, 3.176, 6.895], [1.492, 6.524, 6.937], [-1.492, 6.524, 6.937], [-0.001, 7.677, 6.98], [-0.001, 4.234, 8.383], [1.462, 5.445, 8.426], [-1.46, 5.445, 8.427], [0.002, 0.21, 8.524], [0.005, 6.123, 10.028], [0.001, 8.166, 10.141], [0.0, 3.854, 10.141], [-1.512, 3.885, 11.602], [1.514, 3.883, 11.602], [-1.474, 6.055, 11.764], [1.475, 6.054, 11.765], [-0.002, 8.242, 13.288], [0.003, 3.871, 13.283], [0.0, 6.06, 13.394], [-0.001, 1.697, 13.299], [-1.566, 6.057, 14.976], [1.566, 6.058, 14.978], [-1.539, 3.881, 14.985], [1.537, 3.881, 14.993], [0.026, 8.235, 16.629], [-0.028, 3.88, 16.631], [-0.003, 6.057, 16.618], [0.0, 1.704, 16.625], [-1.538, 6.047, 18.325], [1.535, 6.065, 18.319], [-1.542, 3.873, 18.311], [1.537, 3.882, 18.213]]}, "structure_relaxed_in_r2scan": {"lattice_angstrom": [[3.079, 4.354, 0.0], [-3.079, 4.354, 0.0], [3.078, -0.006, 31.627]], "species": ["N", "N", "Hf", "Hf", "N", "N", "Hf", "Si", "C", "C", "Si", "C", "Si", "Si", "C", "Si", "C", "Si", "C", "Si", "C", "Si", "C", "Si", "C", "Si", "C", "Si", "C", "Si", "C", "Si", "C", "Si", "C", "Si", "C", "Si", "C", "Si", "C", "Si", "C", "Si", "C", "Si", "C", "C", "Si", "Si", "C", "Si", "C", "C", "Si", "Hf", "N", "N", "Hf", "Hf", "N", "N", "N", "N", "Hf", "Hf", "N", "N", "Hf", "Hf", "N", "N", "Hf", "Hf", "N", "N", "Hf", "Hf"], "cartesian_positions_angstrom": [[-0.061, 3.917, -11.781], [0.062, 8.27, -11.78], [-0.021, 1.748, -11.612], [0.021, 6.101, -11.61], [1.54, 6.093, -10.17], [-1.539, 6.007, -10.16], [-1.541, 3.979, -9.98], [1.539, 2.384, -8.521], [-0.071, 3.275, -8.421], [0.071, 7.628, -8.42], [1.54, 6.428, -8.373], [-1.539, 5.494, -6.993], [-3.038, 4.351, -6.929], [-0.04, 4.35, -6.929], [1.539, 5.364, -6.9], [-1.539, 6.547, -5.406], [0.013, 7.623, -5.38], [-1.54, 2.174, -5.376], [-0.013, 3.269, -5.379], [-3.079, 4.354, -3.848], [-1.539, 5.442, -3.848], [0.0, 4.354, -3.848], [1.539, 5.442, -3.848], [-1.539, 6.531, -2.309], [0.0, 7.619, -2.309], [-1.539, 2.177, -2.309], [0.0, 3.265, -2.309], [-3.079, 4.354, -0.77], [-1.539, 5.442, -0.77], [0.0, 4.354, -0.77], [1.539, 5.442, -0.77], [-1.539, 6.531, 0.77], [0.0, 7.619, 0.77], [-1.539, 2.177, 0.77], [0.0, 3.265, 0.77], [-3.079, 4.354, 2.309], [-1.539, 5.442, 2.309], [0.0, 4.354, 2.309], [1.539, 5.442, 2.309], [-1.539, 6.531, 3.848], [0.0, 7.619, 3.848], [-1.539, 2.177, 3.848], [0.0, 3.265, 3.848], [-3.079, 4.37, 5.405], [-1.526, 5.446, 5.38], [0.0, 4.351, 5.376], [1.526, 5.446, 5.38], [-0.0, 3.187, 6.902], [1.498, 6.527, 6.93], [-1.498, 6.528, 6.929], [0.0, 7.672, 6.995], [0.0, 4.252, 8.374], [1.469, 5.453, 8.423], [-1.469, 5.453, 8.422], [0.0, 0.208, 8.523], [-0.001, 6.156, 9.982], [0.0, 8.184, 10.161], [0.0, 3.916, 10.17], [-1.518, 3.922, 11.611], [1.518, 3.923, 11.613], [-1.478, 6.092, 11.781], [1.478, 6.092, 11.782], [0.0, 8.271, 13.31], [-0.0, 3.909, 13.293], [-0.001, 6.095, 13.376], [0.001, 1.728, 13.3], [-1.557, 6.089, 14.985], [1.556, 6.09, 14.989], [-1.535, 3.911, 14.981], [1.534, 3.912, 14.979], [0.017, 8.266, 16.638], [-0.018, 3.911, 16.643], [-0.005, 6.088, 16.648], [0.004, 1.734, 16.647], [-1.54, 6.083, 18.335], [1.539, 6.092, 18.318], [-1.538, 3.903, 18.328], [1.538, 3.916, 18.252]]}}], "notes_on_the_results": {"notes": ["the search could add or remove atoms at the chemical potentials given, as if from a reservoir, and the interface energy includes what that gained; had the two crystals been their only source, with pure elements left over, the same cells would give 2.79 J/m², or less if those elements reacted in turn"]}, "run_times": ["structure search with the learned potential PET-MAD, 2 runs (78 to 134 atoms): 450 to 617 s each on 16 vCPUs (AMD EPYC).", "r²SCAN relaxation in our DFT code (78 atoms): 167 s on 16 vCPUs (Intel Xeon).", "r²SCAN single point in our DFT code (78 atoms): 218 s on 16 vCPUs (Intel Xeon)."]}